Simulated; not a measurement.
{"formula": "WTeO6", "space_group": "R-3", "property": "spin–orbit splittings at the band edges", "method": {"name": "r²SCAN with spin–orbit coupling", "program": "dft", "known_error": "In our tests on 11 semiconductors with no atom heavier than tellurium, r²SCAN's split-off energies were typically 5% under the measured ones (in Carrier and Wei, arXiv:cond-mat/0403409), while its gaps are usually too narrow, and its spin splittings have had only one test against measurement (Sakano et al., arXiv:1205.3005)."}, "notes": ["The bands, and so the gap, were made self-consistent with spin–orbit coupling, with no atom moved.", "The crystal has an inversion, which with time reversal keeps every level twofold, so no band's spins are split.", "Coordinates of k are in the reciprocal axes of the conventional cell.", "The remaining notes are on the crystal's structure and ground state.", "The gap in r²SCAN is typically 20 to 30% too narrow, by our tests."], "values": {"r²SCAN_gap_without_the_coupling_eV": 2.42, "r²SCAN_gap_with_the_coupling_eV": 2.41, "valence_top_at": "Γ", "conduction_bottom_at": "near k = (0, 0.5, 0.99)", "valence_spin_splitting_meV": 0, "valence_spin_splitting_coefficient_α_eV_Å": 0, "conduction_spin_splitting_meV": 0, "conduction_spin_splitting_coefficient_α_eV_Å": 0}, "structure": {"cell": {"a": 5.069, "c": 13.114}, "sites": [["W", "3a", 0, 0, 0], ["Te", "3b", 0, 0, 0.5], ["O", "18f", 0.0003, 0.3964, 0.2504]], "relaxed_in": "r²SCAN", "starting_structure": "a calculated one from the Alexandria database"}, "ground_state": {"method": "r²SCAN", "program": "dft", "energy_above_hull_meV_per_atom": 22, "magnetic_order": "none"}, "notes_on_the_results": {"notes": ["Without the coupling, neither edge is a threefold level that lies clear of the other bands, so no split-off energy is given."]}, "run_times": {"this_property": ["r²SCAN+SOC single point with band energies (8 atoms, 98 k-points, with a search for the band edges over many further k-points): 7 s on 16 vCPUs (AMD EPYC)."]}}